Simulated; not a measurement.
{"formula": "Er2CoGa8", "space_group": "P4/mmm", "property": "optical response and colour of a metal", "method": {"name": "r²SCAN", "program": "our DFT code", "known_error": "In our tests on 21 metals, its reflectance near 633 nm missed the measured one by 4 percentage points in the median, but by 19 to 28 in copper, TiN and AuAl₂, and in an earlier test by 38 in VN."}, "notes": ["The spectrum is that of independent particles, without local fields or spin–orbit coupling. The free electrons' damping isn't calculated, but taken as 0.1 eV. The transitions between bands are smeared by 0.1 eV, and their lifetimes, which would smooth peaks and dips, are left out.", "A reflectance is a flat surface's at normal incidence, and the colour is that of its mirror reflection in daylight. They and ε are means over polarisations. The film is free-standing and has that mean ε, and the sunlight is AM1.5G. The sphere is far smaller than the wavelength, and a value for a range is a mean over photon energy.", "The 4f electrons of Er are held in the core, so every transition from or to them is missing.", "The lowest plasmon is taken as the first energy at which ε₁ rises through zero with an ε₂ under 2, or under 5 if that zero is sharp. The strongest peak of energy loss can lie far higher. Over 8 eV ε₁ often grazes zero, so the plasmon can be many eV wide, and another zero could have counted. Its energy hasn't been tested against measurement.", "The remaining notes are on the crystal's structure and ground state.", "Er is calculated as trivalent, with its 4f electrons held in the core, so their moment and levels are left out. Its PAW file is pslibrary's, regenerated with an added f projector that was set by agreement with VASP.", "r²SCAN puts the magnetic metals Cr, Fe and Co too low in energy beside many of their compounds, so one that has been made can seem unstable, most of all where that element is among its competing phases."], "values": {"unscreened_plasma_energy_of_free_electrons_eV": 5.19, "least_unscreened_plasma_energy_over_polarisations_eV": 3.37, "polarisation_of_plasmon_and_onset": "across c", "lowest_plasmon_eV": 14.83, "interband_onset_eV": null, "reflectance_percent": {"450 nm": 62, "550 nm": 63, "633 nm": 64, "650 nm": 64}, "permittivity_at_633_nm": {"ε1": -3.8, "ε2": 33}, "interband_ε2": {"0.5 eV": 41, "0.75 eV": 33, "1 eV": 41, "1.25 eV": 40, "1.5 eV": 33, "2 eV": 32, "3 eV": 19, "5 eV": 6.8}, "plasmonic_quality_−ε1/ε2_at_633_nm": 0.11, "colour_CIELAB": {"L*": 84, "a*": 0, "b*": 1, "C*": 1}, "sunlight_absorbed_by_an_opaque_piece_percent": 35, "daylight_through_a_10_nm_film_percent": 14, "width_of_hyperbolic_range_eV": 0.0, "absorption_of_a_small_sphere_in_water_um2_per_um3": {"400 to 700 nm": 11, "700 to 1350 nm": 3.9}, "mean_interband_ε2_from_800_to_2500_nm": 38}, "structure": {"cell": {"a": 4.176, "c": 10.925}, "sites": [["Er", "2g", 0, 0, 0.3062], ["Co", "1a", 0, 0, 0], ["Ga", "2e", 0, 0.5, 0.5], ["Ga", "2h", 0.5, 0.5, 0.3028], ["Ga", "4i", 0, 0.5, 0.1165]], "relaxed_in": "r²SCAN", "starting_structure": "a calculated one from the Materials Project"}, "ground_state": {"method": "r²SCAN", "program": "our DFT code", "energy_above_hull_meV_per_atom": 6, "magnetic_order_without_4f_moments": "none"}, "notes_on_the_results": {"notes": ["The free electrons' plasma energy is 5.19 eV (5.9 across c and 3.4 along c). The plasmon is given for light polarised across c, where the crystal conducts best. That polarisation's ε₁ first rises through zero at 1.37 eV, but with an ε₂ of 31 that is too damped to count as a plasmon. The lowest zero that is sharp, or has little loss, is the plasmon at 14.83 eV.", "Up to 8 eV, the mean ε₂ of the transitions between bands has a local peak of 43 at 1.1 eV. For light polarised across c, the ε₂ of the transitions between bands is already over 1 at 0.3 eV, the lowest energy that is looked at, so no onset is given. A clear window, in which it stays under 1 just above the plasmon, is looked for only where the plasmon lies under 5 eV.", "At 633 nm, by axis, ε is −8.0 + 31i across c and 4.7 + 38i along c. Depending on the polarisation, it reflects 65% across c and 62% along c, a contrast of 4 points by the unrounded values.", "The absorption of a small sphere of it in water has no strong, clear peak between 0.5 and 5 eV, but rises to 78 μm² per μm³ by 5 eV. The sphere's plasmon needs ε₁ near −3.5 and a small ε₂.", "From 0.45 eV to 1.25 eV, ε₁ is negative for one polarisation and positive for another, and that is the widest of several such stretches. But to count as hyperbolic it has to be larger in size than ε₂ in both, and no such range is 0.05 eV wide. Within that stretch it comes nearest at 0.85 eV, where ε is −19 + 33i across c and 30 + 53i along c."]}, "run_times": {"this_property": ["Our DFT code, r²SCAN single point with independent-particle optics (11 atoms, 324 k-points, 72 empty bands): 20 min on 4 vCPUs (AMD EPYC)."]}}